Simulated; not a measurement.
{"formula": "ZnO", "space_group": "P6_3mc", "property": "the gap in a hybrid whose share of exact exchange follows the crystal's screening", "method": {"name": "a dielectric-dependent hybrid, starting from the crystal as relaxed in r²SCAN", "program": "dft", "run_in": "DD-r²SCANH with spin–orbit coupling", "in_general": "DD-r²SCANH is r²SCAN with a share 1/ε∞ of exact exchange at every range. Elements beyond Ni bring spin–orbit coupling, except beside some lanthanides. Zero-point motion, narrowing wide gaps by up to 1 eV, is omitted. Allowing for both, over 39 solids (Riemelmoser et al., 2026, Nat. Commun. 17, 8323) its mean error was 0.1 eV for gaps under 4.5 eV and 0.4 above. HSE06 rivals it only below 2 eV. The DFT code gives the permittivity and the levels, and our own scripts find the band edges among them.", "caveats": ["This hybrid has no fitted number, but its authors chose r²SCAN as its base by agreement with measured band gaps, and this crystal may have been among those compared."]}, "notes": ["The DFT code calculated the crystal as relaxed in r²SCAN, with no atom moved, in the dielectric-dependent hybrid DD-r²SCANH, which here is r²SCAN with 22.9% exact exchange at every range."], "structure": {"cell": {"a": 3.236, "c": 5.21}, "sites": [["Zn", "2b", "1/3", "2/3", 0], ["O", "2b", "1/3", "2/3", 0.3798]], "relaxed_in": "r²SCAN", "starting_structure": "a measured one from the Crystallography Open Database"}, "values": {"band_gap_by_DD-r²SCANH_in_eV": 3.32, "excess_of_the_least_direct_gap_over_the_band_gap_by_DD-r²SCANH_in_eV": 0, "electronic_permittivity_by_r²SCAN": 4.37}, "notes_on_the_results": {"notes": ["That share is the inverse of the electronic permittivity, which by perturbation theory in r²SCAN is 4.37, the mean of the principal values 4.35, 4.35 and 4.41.", "Band gap in DD-r²SCANH, with spin–orbit coupling: 3.32 eV, direct, at Γ. Without the coupling the band gap is 3.33 eV."]}, "run_times": {"this_calculation": ["r²SCAN DFPT permittivity and Born charges with their ground state (4 atoms, 600 k-points, 1,568-point k-mesh for the field's response in a reduced basis): 1.7 min on 4 vCPUs (Intel Xeon).", "r²SCAN-based global hybrid single point with band energies (4 atoms, 405 k-points, bands at 1 k-point): 14 s on 16 vCPUs (Intel Xeon).", "r²SCAN+SOC single point with band energies (4 atoms, 144 k-points, with a search for the band edges over many further k-points): 26 s on 4 vCPUs (Intel Xeon).", "r²SCAN-based global hybrid+SOC single point (4 atoms, 405 k-points): 41 s on 16 vCPUs (Intel Xeon).", "Together these used 23 vCPU-minutes."]}}